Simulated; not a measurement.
{"formula": "Mn2RhS6", "space_group": "C2/m", "property": "magnetic ground state among collinear orders", "method": {"name": "r²SCAN+rVV10", "program": "dft", "known_error": "On metals of V to Ni other than oxides and halides in our tests, it told rightly whether a magnet has a net moment or is an antiferromagnet in 82 of 96, made strong magnets' net moments 14% too large on average, and gave moments to 13 of 22 that have no magnetic order. Its competing phases and elements may have used any of our builds. Put on one zero, their energies agreed within 0.13 meV per atom in nine of ten, but about one magnetic run in fifty ended in another state."}, "notes": ["The moments are spins alone, and a site's is that within a sphere whose radius is about 0.4 of its atom's shortest bond.", "A label such as S1 counts that element's sites, in the structure's order.", "The polarisation is averaged over about 0.1 eV.", "Moments that are too large can reverse the polarisation's sign, as they do in iron.", "In our tests, without rVV10, r²SCAN made most magnetic metals' net moments too large, a few by over half. A weak moment can be several times too large, and even a large one may not be real.", "Without a U, r²SCAN+rVV10 can turn an insulating sulfide or selenide with moments into a metal, as r²SCAN did GaV₄S₈ in our tests, though most such metals had no gap in HSE06 either."], "caution": "Some of these results are doubtful; see the notes after them.", "structure": {"cell": {"a": 14.795, "b": 3.394, "c": 6.707, "beta": 104.22}, "sites": [["Mn", "4i", 0.3335, 0, 0.6681], ["Rh", "2a", 0, 0, 0], ["S", "4i", 0.1652, 0, 0.0924], ["S", "4i", 0.1692, 0, 0.5733], ["S", "4i", 0.4947, 0, 0.7529]], "relaxed_in": "r²SCAN+rVV10", "starting_structure": "a calculated one from the Alexandria database"}, "values": {"magnetic_order": "ferromagnetic", "kind_of_order_is_decided_in_this_method": true, "net_moment_μB_per_formula_unit": 5.24, "magnetisation_T": 0.37, "site_moments_μB": {"Mn": 2.97, "Rh": -0.1, "S1": -0.11, "S2": -0.15, "S3": -0.13}, "spin_polarisation_at_fermi_level_percent": 37, "list_of_orders": [{"order": "parallel spins", "energy_meV_per_magnetic_atom": 0}, {"order": "spins opposed in none of the Mn–Mn pairs at 3.37 Å, all at 5.77 Å and all at 5.85 Å", "energy_meV_per_magnetic_atom": 7.2}, {"order": "spins opposed in none of the Mn–Mn pairs at 3.37 Å, all at 5.77 Å and none at 5.85 Å", "energy_meV_per_magnetic_atom": 8.2}, {"order": "spins opposed in none of the Mn–Mn pairs at 3.37 Å, none at 5.77 Å and all at 5.85 Å", "energy_meV_per_magnetic_atom": 12.3}, {"order": "spins opposed in all of the Mn–Mn pairs at 3.37 Å, all at 5.77 Å and none at 5.85 Å", "energy_meV_per_magnetic_atom": 21}]}, "ground_state": {"method": "r²SCAN+rVV10", "program": "dft", "energy_above_hull_meV_per_atom": 78}, "notes_on_the_results": {"notes": ["By their coarse meshes of k-points, the list's energies can be several meV off.", "This is the lowest state found from 19 collinear starts. The list's distances and energies, per Mn, are from rougher runs with fewer k-points, on the structure relaxed from parallel spins. With the two compared states relaxed and with the full k-points, the best other state lies 5.5 meV per Mn higher. The list leaves out further states, from +13.4 up.", "It isn't a half-metal: the minority spin has a gap of 0.58 eV, but the Fermi level lies 0.18 eV below it."]}}